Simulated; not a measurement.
{"series": "AlN with 16 Y on cation sites, in a cell of 48 formula units, as a film", "what_changes": "the strain", "about": "These values are gathered from the members' own records, and the series may have further members that aren't given here. A pair of members is compared in the methods that have both. The methods disagree on it if two put it in opposite orders, each by more than any stated margin, and it's otherwise too close to tell if one is within that margin. Signs are counted likewise. A percentage is null where the mean size is within the margin. Agreement between methods doesn't show that they're right.", "quantities": [{"quantity": "the wurtzite phase's gap, in eV", "methods_and_checks": ["DFT, from structures that the learned potential PET-MAD proposed. Each semilocal functional has its own relaxations, and any other method is a single point on those of r²SCAN+rVV10. A film is a bulk cell, strained from its own composition's stress-free wurtzite phase. The gap counts a defect's level. The nearest checks against measurements follow. The HSE06 gap, against AlScN, AlBN, AlYN and ZnMgO films: 12% off on 13 values (mark 10%); the changes are 39% off; 7 of 8 go the right way. This missed our marks."], "members": [{"member": "-3%", "r²SCAN+rVV10": 3.25, "r²SCAN": 3.29, "PBEsol": 2.76, "LDA": 2.83, "HSE06": 3.98}, {"member": "-2%", "r²SCAN+rVV10": 3.24, "r²SCAN": 3.27, "PBEsol": 2.74, "LDA": 2.82, "HSE06": 3.98}, {"member": "-1%", "r²SCAN+rVV10": 3.22, "r²SCAN": 3.25, "PBEsol": 2.72, "LDA": 2.78, "HSE06": 3.96}, {"member": "0%", "r²SCAN+rVV10": 3.16, "r²SCAN": 3.19, "PBEsol": 2.68, "LDA": 2.68, "HSE06": 3.91}, {"member": "1%", "r²SCAN+rVV10": 3.07, "r²SCAN": 3.11, "PBEsol": 2.61, "LDA": 2.59, "HSE06": 3.84}, {"member": "2%", "r²SCAN+rVV10": 2.99, "r²SCAN": 3.03, "PBEsol": 2.55, "LDA": 2.51, "HSE06": 3.77}, {"member": "3%", "r²SCAN+rVV10": 2.91, "r²SCAN": 2.95, "PBEsol": 2.43, "LDA": 2.4, "HSE06": 3.67}], "agreement": {"margin": 0.03, "all methods": {"on_each_member's_sign": {"agree": 7, "disagree": 0}, "on_each_pair's_order": {"agree": 18, "disagree": 0, "too_close_to_tell": 3}}, "r²SCAN against r²SCAN+rVV10": {"on_each_member's_sign": {"agree": 7, "disagree": 0}, "on_each_pair's_order": {"agree": 18, "disagree": 0, "too_close_to_tell": 3}, "mean_difference": 0.0357, "mean_absolute_difference_as_percent_of_the_mean_size": 1.1, "mean_absolute_difference_in_changes_between_members_as_percent_of_their_mean_size": 3.6}, "PBEsol against r²SCAN+rVV10": {"on_each_member's_sign": {"agree": 7, "disagree": 0}, "on_each_pair's_order": {"agree": 18, "disagree": 0, "too_close_to_tell": 3}, "mean_difference": -0.479, "mean_absolute_difference_as_percent_of_the_mean_size": 15.3, "mean_absolute_difference_in_changes_between_members_as_percent_of_their_mean_size": 16.2}, "LDA against r²SCAN+rVV10": {"on_each_member's_sign": {"agree": 7, "disagree": 0}, "on_each_pair's_order": {"agree": 18, "disagree": 0, "too_close_to_tell": 3}, "mean_difference": -0.461, "mean_absolute_difference_as_percent_of_the_mean_size": 14.8, "mean_absolute_difference_in_changes_between_members_as_percent_of_their_mean_size": 25.7}, "HSE06 against r²SCAN+rVV10": {"on_each_member's_sign": {"agree": 7, "disagree": 0}, "on_each_pair's_order": {"agree": 18, "disagree": 0, "too_close_to_tell": 3}, "mean_difference": 0.753, "mean_absolute_difference_as_percent_of_the_mean_size": 24.1, "mean_absolute_difference_in_changes_between_members_as_percent_of_their_mean_size": 13.8}}}, {"quantity": "the barrier to uniform reversal by the layered hexagonal structure, in meV per formula unit", "methods_and_checks": ["DFT, from structures that the learned potential PET-MAD proposed. Each semilocal functional has its own relaxations, and any other method is a single point on those of r²SCAN+rVV10. A film is a bulk cell, strained from its own composition's stress-free wurtzite phase. A barrier is its top over the starting state, so it leaves out the larger climb from any lower structure on the way. Barriers have no measured values. The nearest checks against measurements follow, for r²SCAN+rVV10. The steepest slope of a uniform reversal's energy against its polarisation, in stress-free cells, against alloy films' coercive fields: 4.0 times as large on 9 values (mark 50%). This missed our marks. In clamped AlScN it's 6 times. Films switch by nuclei and moving walls. That slope's relative changes, against those of coercive fields: the changes are 39% off; 12 of 14 go the right way. This met our marks."], "members": [{"member": "-3%", "r²SCAN+rVV10": 476.0, "r²SCAN": 463.1, "PBEsol": 457.7, "LDA": 476.1, "HSE06": 463.8}, {"member": "-2%", "r²SCAN+rVV10": 441.5, "r²SCAN": 435.6, "PBEsol": 409.1, "LDA": 423.9, "HSE06": 430.0}, {"member": "-1%", "r²SCAN+rVV10": 387.5, "r²SCAN": 384.6, "PBEsol": 352.2, "LDA": 364.7, "HSE06": 377.1}, {"member": "0%", "r²SCAN+rVV10": 333.3, "r²SCAN": 333.4, "PBEsol": 295.8, "LDA": 305.2, "HSE06": 324.4}, {"member": "1%", "r²SCAN+rVV10": 282.2, "r²SCAN": 284.7, "PBEsol": 243.7, "LDA": 250.6, "HSE06": 274.5}, {"member": "2%", "r²SCAN+rVV10": 235.3, "r²SCAN": 239.4, "PBEsol": 196.9, "LDA": 201.6, "HSE06": 228.8}, {"member": "3%", "r²SCAN+rVV10": 192.4, "r²SCAN": 197.5, "PBEsol": 155.0, "LDA": 158.0, "HSE06": 186.8}], "agreement": {"margin": 2.0, "all methods": {"on_each_member's_sign": {"agree": 7, "disagree": 0}, "on_each_pair's_order": {"agree": 21, "disagree": 0}}, "r²SCAN against r²SCAN+rVV10": {"on_each_member's_sign": {"agree": 7, "disagree": 0}, "on_each_pair's_order": {"agree": 21, "disagree": 0}, "mean_difference": -1.41, "mean_absolute_difference_as_percent_of_the_mean_size": 1.4, "mean_absolute_difference_in_changes_between_members_as_percent_of_their_mean_size": 5.8}, "PBEsol against r²SCAN+rVV10": {"on_each_member's_sign": {"agree": 7, "disagree": 0}, "on_each_pair's_order": {"agree": 21, "disagree": 0}, "mean_difference": -34.0, "mean_absolute_difference_as_percent_of_the_mean_size": 10.1, "mean_absolute_difference_in_changes_between_members_as_percent_of_their_mean_size": 5.5}, "LDA against r²SCAN+rVV10": {"on_each_member's_sign": {"agree": 7, "disagree": 0}, "on_each_pair's_order": {"agree": 21, "disagree": 0}, "mean_difference": -24.0, "mean_absolute_difference_as_percent_of_the_mean_size": 7.2, "mean_absolute_difference_in_changes_between_members_as_percent_of_their_mean_size": 10.6}, "HSE06 against r²SCAN+rVV10": {"on_each_member's_sign": {"agree": 7, "disagree": 0}, "on_each_pair's_order": {"agree": 21, "disagree": 0}, "mean_difference": -8.97, "mean_absolute_difference_as_percent_of_the_mean_size": 2.7, "mean_absolute_difference_in_changes_between_members_as_percent_of_their_mean_size": 2.4}}}, {"quantity": "the barrier on the lowest free path found, in meV per formula unit", "methods_and_checks": ["DFT, from structures that the learned potential PET-MAD proposed. Each semilocal functional has its own relaxations, and any other method is a single point on those of r²SCAN+rVV10. A film is a bulk cell, strained from its own composition's stress-free wurtzite phase. A barrier is its top over the starting state, so it leaves out the larger climb from any lower structure on the way. On a free path the rows of atoms needn't reverse in step, so its barrier depends on the cell's size. The main method is r²SCAN+rVV10. The other methods have only the saddle that is highest in the main one. Barriers have no measured values. The nearest checks against measurements follow, for r²SCAN+rVV10. The steepest slope of a uniform reversal's energy against its polarisation, in stress-free cells, against alloy films' coercive fields: 4.0 times as large on 9 values (mark 50%). This missed our marks. In clamped AlScN it's 6 times. Films switch by nuclei and moving walls. That slope's relative changes, against those of coercive fields: the changes are 39% off; 12 of 14 go the right way. This met our marks."], "members": [{"member": "-3%", "note": "Its own record lists a doubt. In PET-MAD the free path passes through a structure 25 meV per formula unit below both polar states. The barrier that is given counts from the start, and the climb out of that structure is larger. On the free path HSE06 has only a point at the r²SCAN+rVV10 top, and is much lower there. Its own top may lie elsewhere on that path and be higher.", "r²SCAN+rVV10": 19.9, "r²SCAN": 14.1, "PBEsol": 23.4, "LDA": 26.3, "HSE06": 11.1}, {"member": "-2%", "r²SCAN+rVV10": 26.2, "r²SCAN": 21.6, "PBEsol": 28.6, "LDA": 31.1, "HSE06": 20.5}, {"member": "-1%", "r²SCAN+rVV10": 23.6, "r²SCAN": 18.8, "PBEsol": 28.0, "LDA": 30.5, "HSE06": 17.5}, {"member": "0%", "r²SCAN+rVV10": 27.7, "r²SCAN": 23.8, "PBEsol": 29.4, "LDA": 31.7, "HSE06": 22.8}, {"member": "1%", "r²SCAN+rVV10": 29.7, "r²SCAN": 25.2, "PBEsol": 32.4, "LDA": 35.0, "HSE06": 24.3}, {"member": "2%", "r²SCAN+rVV10": 34.5, "r²SCAN": 30.3, "PBEsol": 36.4, "LDA": 39.0, "HSE06": 29.5}, {"member": "3%", "r²SCAN+rVV10": 30.5, "r²SCAN": 27.8, "PBEsol": 29.3, "LDA": 30.9, "HSE06": 26.8}], "agreement": {"margin": 2.0, "all methods": {"on_each_member's_sign": {"agree": 7, "disagree": 0}, "on_each_pair's_order": {"agree": 13, "disagree": 1, "too_close_to_tell": 7}}, "r²SCAN against r²SCAN+rVV10": {"on_each_member's_sign": {"agree": 7, "disagree": 0}, "on_each_pair's_order": {"agree": 18, "disagree": 0, "too_close_to_tell": 3}, "mean_difference": -4.36, "mean_absolute_difference_as_percent_of_the_mean_size": 15.9, "mean_absolute_difference_in_changes_between_members_as_percent_of_their_mean_size": 18.8}, "PBEsol against r²SCAN+rVV10": {"on_each_member's_sign": {"agree": 7, "disagree": 0}, "on_each_pair's_order": {"agree": 13, "disagree": 0, "too_close_to_tell": 8}, "mean_difference": 2.2, "mean_absolute_difference_as_percent_of_the_mean_size": 9.3, "mean_absolute_difference_in_changes_between_members_as_percent_of_their_mean_size": 34.7}, "LDA against r²SCAN+rVV10": {"on_each_member's_sign": {"agree": 7, "disagree": 0}, "on_each_pair's_order": {"agree": 13, "disagree": 0, "too_close_to_tell": 8}, "mean_difference": 4.63, "mean_absolute_difference_as_percent_of_the_mean_size": 16.9, "mean_absolute_difference_in_changes_between_members_as_percent_of_their_mean_size": 41.1}, "HSE06 against r²SCAN+rVV10": {"on_each_member's_sign": {"agree": 7, "disagree": 0}, "on_each_pair's_order": {"agree": 18, "disagree": 0, "too_close_to_tell": 3}, "mean_difference": -5.66, "mean_absolute_difference_as_percent_of_the_mean_size": 20.6, "mean_absolute_difference_in_changes_between_members_as_percent_of_their_mean_size": 30.1}}}, {"quantity": "the polarisation that reverses by the layered hexagonal structure, in μC/cm²", "methods_and_checks": ["DFT, from structures that the learned potential PET-MAD proposed. Each semilocal functional has its own relaxations, and any other method is a single point on those of r²SCAN+rVV10. A film is a bulk cell, strained from its own composition's stress-free wurtzite phase. The nearest checks against measurements follow, for r²SCAN+rVV10. The polarisation, against the remanent one of AlScN, AlBN, AlYN, AlGdN, GaScN and ZnMgO films: 7% off on 15 values (mark 10%); the changes are 37% off; 6 of 6 go the right way. This met our marks."], "members": [{"member": "-3%", "r²SCAN+rVV10": 123.2, "r²SCAN": 122.9, "PBEsol": 122.4, "LDA": 124.4}, {"member": "-2%", "r²SCAN+rVV10": 117.5, "r²SCAN": 117.3, "PBEsol": 116.5, "LDA": 118.3}, {"member": "-1%", "r²SCAN+rVV10": 111.6, "r²SCAN": 111.6, "PBEsol": 110.5, "LDA": 112.0}, {"member": "0%", "r²SCAN+rVV10": 105.7, "r²SCAN": 105.8, "PBEsol": 104.3, "LDA": 105.7}, {"member": "1%", "r²SCAN+rVV10": 99.9, "r²SCAN": 100.1, "PBEsol": 98.1, "LDA": 99.2}, {"member": "2%", "r²SCAN+rVV10": 94.1, "r²SCAN": 94.5, "PBEsol": 92.0, "LDA": 92.9}, {"member": "3%", "r²SCAN+rVV10": 88.5, "r²SCAN": 89.1, "PBEsol": 85.9, "LDA": 86.6}], "agreement": {"margin": 0.3, "all methods": {"on_each_member's_sign": {"agree": 7, "disagree": 0}, "on_each_pair's_order": {"agree": 21, "disagree": 0}}, "r²SCAN against r²SCAN+rVV10": {"on_each_member's_sign": {"agree": 7, "disagree": 0}, "on_each_pair's_order": {"agree": 21, "disagree": 0}, "mean_difference": 0.114, "mean_absolute_difference_as_percent_of_the_mean_size": 0.2, "mean_absolute_difference_in_changes_between_members_as_percent_of_their_mean_size": 2.5}, "PBEsol against r²SCAN+rVV10": {"on_each_member's_sign": {"agree": 7, "disagree": 0}, "on_each_pair's_order": {"agree": 21, "disagree": 0}, "mean_difference": -1.54, "mean_absolute_difference_as_percent_of_the_mean_size": 1.5, "mean_absolute_difference_in_changes_between_members_as_percent_of_their_mean_size": 5.1}, "LDA against r²SCAN+rVV10": {"on_each_member's_sign": {"agree": 7, "disagree": 0}, "on_each_pair's_order": {"agree": 21, "disagree": 0}, "mean_difference": -0.2, "mean_absolute_difference_as_percent_of_the_mean_size": 0.8, "mean_absolute_difference_in_changes_between_members_as_percent_of_their_mean_size": 8.9}}}]}